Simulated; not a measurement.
{"material": "amorphous Zr₀.₇Ta₀.₃O₂.₁₅ on GaN", "family": "amorphous insulators on GaN and silicon carbide", "design": {"channel": "GaN", "host": "Zr", "guest": "Ta", "share": 0.3, "nitrogen": 0}, "what": "one cell of amorphous Zr₀.₇Ta₀.₃O₂.₁₅", "formula": "Ta10Zr23O71", "method": "Quenched from the melt with the learned potential PET-MAD, which also gave the vibrations, and relaxed with its cell in r²SCAN (our DFT code). The gap with vibrations is from one snapshot, so its difference from the gap at rest is noisy. A gap is at Γ. It passes over one filled level for every 20 anions, and up to as many empty ones that are spread over fewer than ten atoms. The optical permittivity is from r²SCAN in VASP.", "check_against_measurements": {"summary": "Barriers for holes were compared with 18 photoemission values from three groups, mostly of simple oxides on GaN. A change of insulator within one group's values was 0.63 eV off, against 1.03 eV for predicting no change, but among the metal oxides alone it was hardly better than predicting no change. Barriers for electrons failed the same check (1.6 eV off, no better than no change), and oxynitrides, the interface's own dipole and the other properties are unchecked.", "properties": {"barrier for holes": {"bar": "missed, with an error in a change of 0.63 eV, where 0.5 was allowed and predicting no change gives 1.03", "least_change_taken_as_resolved": "0.65 eV"}}, "failed": {"barrier for electrons": "an error in a change of 1.63 eV, against a bar of 0.50 and 1.60 for predicting no change"}}, "known_limit": "Against 12 measured cases on GaN and SiC, ten of this method's conduction edges were within about 0.8 eV, as often high as low. MgO's was about 3 eV too low, and that of an oxide of Al and Ti 1.5 eV too high. So a change in the barrier for electrons between insulators was no better than predicting none.", "caveats": ["By our own rule, a cell is partly crystallised if its cations' strongest Bragg peak is over half a perfect crystal's. Glassy ones have 0.15 to 0.4 of it, and some lie between.", "The hybrid's gaps of these glasses can miss those of real films by about 2 eV either way. Silica's is 9.9 eV against a measured 8.9 (Afanas'ev and Stesmans, 2000), and MgO's barriers on GaN are 2.3 eV for holes and 0.1 for electrons, against a measured 1.2 and 2.8 (Supardan and colleagues, 2019)."], "quench_ps": 13.8, "partly_crystallised": false, "density_g_cm3": 6.126, "optical_permittivity_zz": 4.396, "gap_ev": {"r2scan": 4.249, "hse06": 5.308, "dielectric_dependent_pbe0": 5.863, "dielectric_dependent_pbe0_with_vibrations": 5.735}, "cations": {"Ta": {"anions_around": 6.0, "median_bond_angstrom": 1.993}, "Zr": {"anions_around": 6.609, "median_bond_angstrom": 2.137}}, "largest_force_left_ev_angstrom": 0.045, "structure_from_learned_potential": {"lattice_angstrom": [[11.148, 0.0, 0.0], [0.0, 11.148, 0.0], [0.0, 0.0, 11.148]], "sites_fractional": [["O", 0.6363, 0.4191, 0.0246], ["O", 0.9688, 0.6682, 0.7248], ["Zr", 0.9127, 0.2835, 0.2467], ["O", 0.1581, 0.9405, 0.7156], ["Ta", 0.4446, 0.9638, 0.3779], ["O", 0.3624, 0.762, 0.1154], ["O", 0.4029, 0.9898, 0.5662], ["O", 0.1788, 0.6556, 0.2383], ["O", 0.3493, 0.8168, 0.3889], ["O", 0.7247, 0.6001, 0.1424], ["O", 0.2296, 0.4922, 0.5906], ["O", 0.8645, 0.2033, 0.6183], ["Zr", 0.9489, 0.9229, 0.2872], ["O", 0.6079, 0.7585, 0.7031], ["O", 0.0888, 0.2995, 0.6442], ["Zr", 0.7002, 0.068, 0.0803], ["Zr", 0.4813, 0.1502, 0.6143], ["O", 0.1358, 0.9007, 0.2979], ["Zr", 0.1905, 0.0595, 0.2158], ["O", 0.4728, 0.5367, 0.6389], ["Zr", 0.9686, 0.6297, 0.8948], ["O", 0.9801, 0.4343, 0.1822], ["Ta", 0.8939, 0.8585, 0.0172], ["Ta", 0.9441, 0.1342, 0.4835], ["O", 0.6316, 0.0556, 0.6774], ["Zr", 0.4743, 0.6793, 0.4934], ["O", 0.3316, 0.1967, 0.1703], ["O", 0.3598, 0.0891, 0.7641], ["O", 0.3852, 0.5104, 0.1544], ["O", 0.0154, 0.1029, 0.3023], ["O", 0.6147, 0.3072, 0.5278], ["O", 0.0804, 0.761, 0.5554], ["O", 0.1132, 0.1899, 0.1025], ["Ta", 0.1999, 0.474, 0.9255], ["O", 0.5249, 0.6575, 0.3007], ["O", 0.6781, 0.1806, 0.9249], ["Zr", 0.7821, 0.1229, 0.7727], ["Ta", 0.6353, 0.2414, 0.3508], ["O", 0.2241, 0.3605, 0.3644], ["O", 0.2511, 0.3184, 0.8262], ["O", 0.8591, 0.1847, 0.106], ["Ta", 0.3626, 0.6496, 0.2358], ["Ta", 0.6942, 0.5818, 0.979], ["O", 0.3078, 0.0572, 0.3523], ["Zr", 0.4309, 0.9035, 0.0378], ["O", 0.2371, 0.3751, 0.0544], ["O", 0.9228, 0.224, 0.8445], ["Zr", 0.3309, 0.9081, 0.7147], ["O", 0.8007, 0.9244, 0.1608], ["O", 0.3324, 0.5399, 0.838], ["O", 0.3201, 0.2481, 0.5951], ["O", 0.5736, 0.8488, 0.4707], ["Zr", 0.3424, 0.406, 0.6929], ["Zr", 0.9217, 0.6302, 0.5218], ["O", 0.7939, 0.1795, 0.374], ["O", 0.7848, 0.5075, 0.641], ["O", 0.9803, 0.4704, 0.5871], ["O", 0.0841, 0.0829, 0.5571], ["O", 0.5183, 0.3716, 0.3131], ["Zr", 0.6708, 0.5327, 0.3043], ["O", 1.0, 0.8294, 0.8823], ["O", 0.9946, 0.2951, 0.4172], ["O", 0.5891, 0.9658, 0.9931], ["Zr", 0.9938, 0.8493, 0.6936], ["Zr", 0.348, 0.3541, 0.2403], ["O", 0.8338, 0.7779, 0.5759], ["O", 0.4907, 0.9431, 0.2207], ["O", 0.1407, 0.1255, 0.8771], ["O", 0.4516, 0.2639, 0.9586], ["O", 0.3758, 0.7462, 0.6408], ["Zr", 0.1712, 0.7466, 0.4029], ["O", 0.8347, 0.5057, 0.8955], ["Ta", 0.5918, 0.325, 0.8938], ["Ta", 0.1196, 0.4055, 0.498], ["O", 0.8386, 0.0122, 0.9379], ["Zr", 0.4781, 0.6684, 0.7957], ["O", 0.1296, 0.6112, 0.9866], ["Zr", 0.9113, 0.3785, 0.7317], ["O", 0.5572, 0.6794, 0.9603], ["O", 0.3264, 0.6074, 0.4093], ["O", 0.8377, 0.5763, 0.3628], ["Zr", 0.2811, 0.1989, 0.9846], ["O", 0.5054, 0.3151, 0.7281], ["O", 0.9746, 0.7544, 0.3537], ["Zr", 0.9923, 0.1255, 0.9873], ["O", 0.2903, 0.0159, 0.0505], ["O", 0.5393, 0.1129, 0.4313], ["O", 0.7984, 0.7294, 0.942], ["O", 0.3963, 0.8293, 0.8649], ["O", 0.7466, 0.3681, 0.2768], ["O", 0.7239, 0.3197, 0.7538], ["O", 0.0194, 0.9662, 0.0934], ["Ta", 0.6313, 0.4435, 0.6352], ["O", 0.6133, 0.1647, 0.2027], ["O", 0.9547, 0.7253, 0.1088], ["Zr", 0.9965, 0.6011, 0.2378], ["O", 0.6006, 0.5055, 0.817], ["O", 0.6213, 0.5549, 0.4852], ["O", 0.0506, 0.4561, 0.8401], ["Zr", 0.6925, 0.8791, 0.6089], ["O", 0.0726, 0.5588, 0.4142], ["O", 0.8505, 0.9656, 0.704], ["Zr", 0.1842, 0.153, 0.6993], ["O", 0.8806, 0.9777, 0.4465]]}, "structure_after_r2scan": {"lattice_angstrom": [[10.963, -0.113, 0.147], [-0.113, 11.323, 0.17], [0.147, 0.17, 11.019]], "sites_fractional": [["O", 0.6055, 0.4088, 0.0301], ["O", 0.006, 0.6692, 0.6888], ["Zr", 0.929, 0.2758, 0.2376], ["O", 0.1405, 0.957, 0.7561], ["Ta", 0.4627, 0.9736, 0.3765], ["O", 0.3978, 0.791, 0.1283], ["O", 0.3994, 0.9816, 0.5585], ["O", 0.1944, 0.6663, 0.2364], ["O", 0.3724, 0.8239, 0.372], ["O", 0.6978, 0.5888, 0.1549], ["O", 0.2245, 0.4709, 0.5883], ["O", 0.8497, 0.1874, 0.6118], ["Zr", 0.9469, 0.8995, 0.291], ["O", 0.6031, 0.7536, 0.6832], ["O", 0.0785, 0.289, 0.6354], ["Zr", 0.6813, 0.0549, 0.1009], ["Zr", 0.4687, 0.1345, 0.6302], ["O", 0.1416, 0.8926, 0.292], ["Zr", 0.1886, 0.0562, 0.2199], ["O", 0.4836, 0.5343, 0.624], ["Zr", 0.9429, 0.6203, 0.8585], ["O", 0.9991, 0.4373, 0.1944], ["Ta", 0.8891, 0.8485, 0.0223], ["Ta", 0.9342, 0.1167, 0.481], ["O", 0.626, 0.047, 0.6827], ["Zr", 0.4943, 0.6957, 0.4983], ["O", 0.3235, 0.2173, 0.1707], ["O", 0.3484, 0.0659, 0.7605], ["O", 0.3929, 0.5318, 0.1538], ["O", 0.0084, 0.0726, 0.3056], ["O", 0.663, 0.3594, 0.5025], ["O", 0.1596, 0.8285, 0.5752], ["O", 0.0923, 0.1961, 0.1178], ["Ta", 0.1818, 0.4784, 0.9104], ["O", 0.5359, 0.6467, 0.3205], ["O", 0.6752, 0.1788, 0.9322], ["Zr", 0.773, 0.1092, 0.7806], ["Ta", 0.6441, 0.2494, 0.3444], ["O", 0.2276, 0.3788, 0.3566], ["O", 0.2379, 0.3276, 0.8226], ["O", 0.8482, 0.176, 0.1104], ["Ta", 0.3754, 0.6661, 0.2422], ["Ta", 0.6753, 0.57, 0.9926], ["O", 0.3206, 0.0548, 0.3384], ["Zr", 0.408, 0.91, 0.9986], ["O", 0.2314, 0.394, 0.0468], ["O", 0.9246, 0.2032, 0.8341], ["Zr", 0.3003, 0.8909, 0.6902], ["O", 0.7962, 0.919, 0.1664], ["O", 0.3195, 0.5448, 0.8239], ["O", 0.3146, 0.2383, 0.6052], ["O", 0.5873, 0.8623, 0.4654], ["Zr", 0.3488, 0.4007, 0.6873], ["Zr", 0.8946, 0.617, 0.5249], ["O", 0.7978, 0.1751, 0.3658], ["O", 0.8056, 0.5228, 0.6843], ["O", 0.9427, 0.4356, 0.544], ["O", 0.0655, 0.0632, 0.573], ["O", 0.5238, 0.3817, 0.3173], ["Zr", 0.6781, 0.5222, 0.3244], ["O", 0.9811, 0.8106, 0.8714], ["O", 0.0158, 0.2651, 0.4058], ["O", 0.5705, 0.9741, 0.9865], ["Zr", 0.0014, 0.8563, 0.6856], ["Zr", 0.3583, 0.3715, 0.2346], ["O", 0.8401, 0.7734, 0.5908], ["O", 0.5543, 0.9777, 0.235], ["O", 0.1393, 0.1382, 0.8931], ["O", 0.4407, 0.2541, 0.9306], ["O", 0.3729, 0.7355, 0.6337], ["Zr", 0.1836, 0.7505, 0.4167], ["O", 0.8186, 0.4997, 0.9265], ["Ta", 0.5927, 0.3201, 0.8911], ["Ta", 0.111, 0.4017, 0.4871], ["O", 0.8267, 1.0, 0.9465], ["Zr", 0.4739, 0.6657, 0.7877], ["O", 0.0897, 0.6037, 0.9719], ["Zr", 0.9153, 0.3536, 0.7132], ["O", 0.5526, 0.68, 0.9483], ["O", 0.3287, 0.6247, 0.4173], ["O", 0.8519, 0.5824, 0.347], ["Zr", 0.2699, 0.2173, 0.9931], ["O", 0.5162, 0.3119, 0.7046], ["O", 0.9902, 0.7561, 0.399], ["Zr", 0.98, 0.1169, 0.9947], ["O", 0.2856, 0.0294, 0.0553], ["O", 0.5413, 0.1331, 0.4446], ["O", 0.7957, 0.7154, 0.9612], ["O", 0.374, 0.8179, 0.8473], ["O", 0.7648, 0.3704, 0.2707], ["O", 0.7278, 0.3186, 0.7529], ["O", 0.0222, 0.9585, 0.0786], ["Ta", 0.6482, 0.4554, 0.6379], ["O", 0.6102, 0.1919, 0.1951], ["O", 0.9486, 0.7498, 0.1553], ["Zr", 0.0145, 0.6009, 0.2434], ["O", 0.591, 0.4969, 0.8179], ["O", 0.6756, 0.5903, 0.5063], ["O", 0.0326, 0.4523, 0.8189], ["Zr", 0.7061, 0.8857, 0.6032], ["O", 0.0788, 0.5671, 0.4277], ["O", 0.8478, 0.961, 0.7104], ["Zr", 0.1711, 0.1456, 0.7104], ["O", 0.8559, 0.9646, 0.4521]]}, "run_times": ["r²SCAN and HSE06 on the channel's crystal in our DFT code (4 atoms): 11 s on 16 vCPUs (Intel Xeon).", "melt, quench and vibrations of the glass with PET-MAD, 6 runs (104 atoms): 2,234 to 3,612 s each on 4 vCPUs (AMD EPYC).", "r²SCAN relaxation of the glass in our DFT code, 6 runs (104 atoms): 154 to 640 s each on 16 vCPUs (AMD EPYC, Intel Xeon).", "levels of the glass in our DFT code, once with HSE06 and twice with dielectric-dependent PBE0, 6 runs (104 atoms): 223 to 588 s each on 16 vCPUs (AMD EPYC, Intel Xeon).", "melt and quench of the insulator on the channel with PET-MAD, 10 runs (281 atoms): 701 to 3,771 s each on 16 vCPUs (AMD EPYC, Intel Xeon).", "r²SCAN relaxation of the stack in our DFT code, 10 runs (371 atoms): 381 to 808 s each on 16 vCPUs (Intel Xeon)."]}